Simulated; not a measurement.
{"formula": "Cr2C", "space_group": "P-3m1", "property": "electric field gradients and quadrupole couplings", "method": {"name": "r²SCAN", "program": "dft", "known_error": "In our tests on 74 crystals, none a known magnet or with a U, 83 quadrupole couplings lay typically 10% from the measured ones, but small ones can be far off, and in four salts with nearly degenerate d orbitals Fe's Mössbauer splittings were mostly 1.6 to 3 times too large."}, "notes": ["The gradients are for atoms at rest. Vzz is the tensor's principal value of largest size. A coupling is the size of eQVzz/h, for the isotope's tabulated quadrupole moment Q (Stone, IAEA, INDC(NDS)-0833, 2021).", "The gradients are those of the magnetic state, whose order, uneven filling of the orbitals or slight distortion can give a site a gradient or an asymmetry that the structure's symmetry forbids. Where it makes a site's atoms differ, the largest is given. An NQR line leaves out the hyperfine field of that order, which would split it.", "The remaining notes are on the crystal's structure and ground state.", "r²SCAN puts the magnetic metals Cr, Fe and Co too low in energy beside many of their compounds, so one that has been made can seem unstable, most of all where that element is among its competing phases.", "r²SCAN can give a metal moments that are too large, or that the real one lacks, and can choose the wrong order."], "caution": "Some of these results are doubtful; see the notes after them.", "structure": {"cell": {"a": 2.838, "c": 4.346}, "sites": [["Cr", "2d", "1/3", "2/3", 0.2531], ["C", "1a", 0, 0, 0]], "relaxed_in": "r²SCAN", "starting_structure": "a calculated one from the Materials Project"}, "values": {"sites": {"Cr": {"Vzz_1e21_V_per_m2": -1.1, "asymmetry": 0.5, "Vzz_axis": "at 53° to its shortest bond (to C)", "isotope": "53Cr", "quadrupole_coupling_size_MHz": 3.98, "highest_NQR_line_MHz": 2.07}, "C": {"Vzz_1e21_V_per_m2": 0.45, "asymmetry": 0.26}}}, "ground_state": {"method": "r²SCAN", "program": "dft", "energy_above_hull_meV_per_atom": 82, "magnetic_order": "antiferromagnetic"}, "notes_on_the_results": {"notes": ["By Löwdin's projections, Cr's d orbitals hold 5.05 electrons, and dxy + dx²−y² − (dxz + dyz)/2 − dz² is −0.03, with z along the axis of Vzz. These counts move charge from anions to cations, so they compare only between sites with like neighbours, and to about 0.03 electron. A positive imbalance makes Vzz more positive, but uneven p orbitals, which aren't counted, often outweigh it.", "At C, a coarser mesh of k-points may change the gradient by up to a quarter, or by 0.04 × 10²¹ V/m² where it is small.", "The remaining notes are on the crystal's structure and ground state.", "Another structure of this formula, one built by analogy with a form of V₂C, in space group Pbcn, lies 76 meV per atom below the crystal.", "In its magnetic order, a distortion strains the crystal by up to 2.1% and shifts atoms by up to 0.02 Å, which is averaged out in the structure that is given."]}, "run_times": {"this_property": ["r²SCAN single point with electric field gradients, 2 runs (6 atoms, spin-polarised): 27 s (3,072 k-points) and 59 s (6,384 k-points) on 16 vCPUs (AMD EPYC).", "r²SCAN single point (6 atoms, 1,344 k-points, spin-polarised): 18 s on 16 vCPUs (AMD EPYC).", "Together these used 28 vCPU-minutes."]}}